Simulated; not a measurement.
{"formula": "FeV2O6", "space_group": "C2/c", "property": "band gap and magnetic moments under pressure", "method": {"name": "r²SCAN+U (U = 2.5 eV on Fe and 1 eV on V), from cells of slightly less and more volume with the shape and atoms relaxed, at 0 K", "program": "dft", "known_error": "In our tests of r²SCAN on nine mostly stiff crystals without moments, the gap's dE/d ln V was on average 1.0 eV from the measured one and its dE/dP 7 meV per GPa, though a soft crystal's error per GPa can be many times that, and those tests say nothing of a magnet's slopes."}, "notes": ["The remaining notes are on the crystal's structure and ground state.", "In our tests on oxides, the gap in r²SCAN with a U missed measured ones by 0.5 eV on average, and was about as often too wide as too narrow.", "r²SCAN+U can choose the wrong magnetic order, or give one to a crystal that really has none."], "values": {"gap_slope_with_pressure_meV_per_GPa": -31.6, "gap_slope_with_log_volume_eV": 1.95, "least_direct_gap_slope_with_log_volume_eV": 1.98, "log_moment_slope_with_log_volume": -0.03, "hydrostatic_bulk_modulus_GPa": 61.5}, "structure": {"cell": {"a": 9.964, "b": 9.056, "c": 5.803, "beta": 110.42}, "sites": [["Fe", "4e", 0, 0.086, 0.25], ["V", "8f", 0.2021, 0.4101, 0.2413], ["O", "8f", 0.1177, 0.0797, 0.647], ["O", "8f", 0.1388, 0.4917, 0.946], ["O", "8f", 0.1458, 0.238, 0.2225]], "relaxed_in": "r²SCAN+U (U = 2.5 eV on Fe and 1 eV on V)", "starting_structure": "a calculated one from the Materials Project"}, "ground_state": {"method": "r²SCAN+U", "program": "dft", "energy_above_hull_meV_per_atom": 15, "band_gap_eV": 1.3, "magnetic_order": "antiferromagnetic"}, "notes_on_the_results": {"notes": ["With 2% less and more volume (steps of 0.02 in ln V), and the shape and atoms relaxed, in the same magnetic order, the pressure changes by +1.27 and −1.19 GPa, which is a bulk modulus of 61.5 GPa. Each 1% of volume changes a by 0.24%, b by 0.45% and c by 0.25%, and the angles too.", "The r²SCAN+U gap changes by −36 meV when squeezed and by +42 meV when stretched, so dE/d ln V is 1.95 eV and dE/dP is −31.6 meV per GPa.", "The least direct gap changes by −37 meV when squeezed and by +42 meV when stretched, so its dE/d ln V is 1.98 eV and its dE/dP is −32.1 meV per GPa.", "The integral of the spin density's size, which is 0.44 μB per atom, changes by +0.06% when squeezed and by −0.06% when stretched, so d ln m/d ln V is −0.03."]}, "run_times": {"this_property": ["r²SCAN+U relaxation in a fixed cell, 7 runs (36 atoms, 84 k-points, spin-polarised): from 29 s (2 steps) to 3.8 min (7 steps) on 16 vCPUs (AMD EPYC), summing to 11 min.", "r²SCAN+U single point with band energies, 3 runs (36 atoms, 84 k-points, bands at 32 k-points, spin-polarised): 35 to 63 s each on 16 vCPUs (AMD EPYC), summing to 2.4 min.", "Together these used 3.7 vCPU-hours."]}}